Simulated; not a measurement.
{"series": "The electrode's outermost Ti site at interface 1, in a stack of monoclinic HfO₂(010) between TiN(001) electrodes with 7.5 more O per nm², by what takes it", "what_changes": "what takes it", "about": "These values are gathered from the members' own records, and the series may have further members that aren't given here. A pair of members is compared in the methods that have both. The methods disagree on it if two put it in opposite orders, each by more than any stated margin, and it's otherwise too close to tell if one is within that margin. Signs are counted likewise. A percentage is null where the mean size is within the margin. Agreement between methods doesn't show that they're right.", "quantities": [{"quantity": "the formation energy at the electrode's Fermi level, with atoms from their elements, in eV", "methods_and_checks": ["Plane-wave PAW DFT, with waves that fade out about a cutoff of 510 eV and end at 561, a shifted 2×2×1 k-mesh and 0.2 eV of Gaussian smearing, extrapolated to none. The meta-GGA r²SCAN relaxed all the atoms, and so did the screened hybrid HSE06 for a defect that was put over 3.5 Å into the oxide. The other values, with the meta-GGA LAK's and the GGA PBEsol's, are single points on r²SCAN's structures. Each functional's last run had a search for lower electronic states, and a free spin unless a note says otherwise. A hybrid gives the oxide the widest gap of these, and is the least suited to the metal. Against 10 measured barriers for electrons, in stacks with stoichiometric interfaces, HSE06 was 1.34 eV off on average (42% of their size), mostly too low. That failed our check, as it did no better between like cases than predicting no change. Against 8 measured barriers for electrons, in stacks with oxidised interfaces, HSE06 was 0.80 eV off on average (25% of their size), mostly too low. That failed our check, as it did no better between like cases than predicting no change. A defect's shift of the barrier had the measured sign in 9 of 9 cases in HSE06, as a median over sites, though 7 of those medians were under 0.1 eV. No formation energy or size of a shift was checked. The cell is neutral, so any charge on the defect comes from the electrodes, whose Fermi level sets it. Every value is for this cell's 9.4 × 10¹³ defects per cm², with no correction to a lone defect. Inside the oxide that density favours smaller charges, lowers a positive defect's levels and raises a negative one's. No value has vibrations or temperature. The site lies in the electrode's outer plane at interface 1, where Ti104 had five N and one O."], "members": [{"member": "Al", "note": "In HSE06 the spins of far atoms differ from the clean stack's, which adds noise to that energy.", "HSE06": 1.51, "LAK": 1.55, "r²SCAN": 1.55, "PBEsol": 1.66}, {"member": "La", "HSE06": 0.13, "LAK": 0.71, "r²SCAN": 0.31, "PBEsol": 0.19}, {"member": "Si", "note": "The barrier's shift is this form's, and not the defect's in general. In r²SCAN another form is 0.10 eV higher, and at this cell's density shifts it by −0.15 eV instead of −0.05. In HSE06 the spins of far atoms differ from the clean stack's, which adds noise to that energy.", "HSE06": 2.78, "LAK": 2.96, "r²SCAN": 2.86, "PBEsol": 2.63}, {"member": "a vacancy", "note": "In r²SCAN Ti105 has left its site, in the electrode's outer plane at interface 1, for a place 1.8 Å away and 0.8 Å from the electrode's outer plane at interface 1. So the values are of the defect together with that rearrangement. In r²SCAN the bonding also changed over 5 Å from the defect (Ti118–O293), which is particular to this model, and the bands' shifts include that dipole. The barrier's shift is this form's, and not the defect's in general. In r²SCAN another form, in which no atom has left its site, is 0.84 eV higher, and at this cell's density shifts it by +0.14 eV instead of −0.11. In HSE06 the spins of far atoms differ from the clean stack's, which adds noise to that energy.", "HSE06": 4.07, "LAK": 3.7, "r²SCAN": 4.46, "PBEsol": 5.09}], "agreement": {"margin": 0.05, "all methods": {"on_each_member's_sign": {"agree": 4, "disagree": 0}, "on_each_pair's_order": {"agree": 6, "disagree": 0}}, "LAK against HSE06": {"on_each_member's_sign": {"agree": 4, "disagree": 0}, "on_each_pair's_order": {"agree": 6, "disagree": 0}, "mean_difference": 0.108, "mean_absolute_difference_as_percent_of_the_mean_size": 13.8, "mean_absolute_difference_in_changes_between_members_as_percent_of_their_mean_size": 22.8}, "r²SCAN against HSE06": {"on_each_member's_sign": {"agree": 4, "disagree": 0}, "on_each_pair's_order": {"agree": 6, "disagree": 0}, "mean_difference": 0.172, "mean_absolute_difference_as_percent_of_the_mean_size": 8.1, "mean_absolute_difference_in_changes_between_members_as_percent_of_their_mean_size": 8.8}, "PBEsol against HSE06": {"on_each_member's_sign": {"agree": 4, "disagree": 0}, "on_each_pair's_order": {"agree": 6, "disagree": 0}, "mean_difference": 0.27, "mean_absolute_difference_as_percent_of_the_mean_size": 16.3, "mean_absolute_difference_in_changes_between_members_as_percent_of_their_mean_size": 27.5}}}, {"quantity": "the shift of the electron barrier at the nearer interface, in eV", "methods_and_checks": ["Plane-wave PAW DFT, with waves that fade out about a cutoff of 510 eV and end at 561, a shifted 2×2×1 k-mesh and 0.2 eV of Gaussian smearing, extrapolated to none. The meta-GGA r²SCAN relaxed all the atoms, and so did the screened hybrid HSE06 for a defect that was put over 3.5 Å into the oxide. The other values, with the meta-GGA LAK's and the GGA PBEsol's, are single points on r²SCAN's structures. Each functional's last run had a search for lower electronic states, and a free spin unless a note says otherwise. A hybrid gives the oxide the widest gap of these, and is the least suited to the metal. Against 10 measured barriers for electrons, in stacks with stoichiometric interfaces, HSE06 was 1.34 eV off on average (42% of their size), mostly too low. That failed our check, as it did no better between like cases than predicting no change. Against 8 measured barriers for electrons, in stacks with oxidised interfaces, HSE06 was 0.80 eV off on average (25% of their size), mostly too low. That failed our check, as it did no better between like cases than predicting no change. A defect's shift of the barrier had the measured sign in 9 of 9 cases in HSE06, as a median over sites, though 7 of those medians were under 0.1 eV. No formation energy or size of a shift was checked. The cell is neutral, so any charge on the defect comes from the electrodes, whose Fermi level sets it. Every value is for this cell's 9.4 × 10¹³ defects per cm², with no correction to a lone defect. Inside the oxide that density favours smaller charges, lowers a positive defect's levels and raises a negative one's. No value has vibrations or temperature. The site lies in the electrode's outer plane at interface 1, where Ti104 had five N and one O."], "members": [{"member": "Al", "note": "In HSE06 the spins of far atoms differ from the clean stack's, which adds noise to that energy.", "HSE06": 0.07, "LAK": 0.01, "r²SCAN": 0.01, "PBEsol": 0.01}, {"member": "La", "HSE06": 0.02, "LAK": -0.02, "r²SCAN": -0.02, "PBEsol": -0.02}, {"member": "Si", "note": "The barrier's shift is this form's, and not the defect's in general. In r²SCAN another form is 0.10 eV higher, and at this cell's density shifts it by −0.15 eV instead of −0.05. In HSE06 the spins of far atoms differ from the clean stack's, which adds noise to that energy.", "HSE06": -0.07, "LAK": -0.04, "r²SCAN": -0.05, "PBEsol": -0.05}, {"member": "a vacancy", "note": "In r²SCAN Ti105 has left its site, in the electrode's outer plane at interface 1, for a place 1.8 Å away and 0.8 Å from the electrode's outer plane at interface 1. So the values are of the defect together with that rearrangement. In r²SCAN the bonding also changed over 5 Å from the defect (Ti118–O293), which is particular to this model, and the bands' shifts include that dipole. The barrier's shift is this form's, and not the defect's in general. In r²SCAN another form, in which no atom has left its site, is 0.84 eV higher, and at this cell's density shifts it by +0.14 eV instead of −0.11. In HSE06 the spins of far atoms differ from the clean stack's, which adds noise to that energy.", "HSE06": -0.15, "LAK": -0.12, "r²SCAN": -0.11, "PBEsol": -0.09}], "agreement": {"margin": 0.02, "all methods": {"on_each_member's_sign": {"agree": 2, "disagree": 0, "too_close_to_tell": 2}, "on_each_pair's_order": {"agree": 5, "disagree": 0, "too_close_to_tell": 1}}, "LAK against HSE06": {"on_each_member's_sign": {"agree": 2, "disagree": 0, "too_close_to_tell": 2}, "on_each_pair's_order": {"agree": 5, "disagree": 0, "too_close_to_tell": 1}, "mean_difference": -0.01, "mean_absolute_difference_as_percent_of_the_mean_size": 51.6, "mean_absolute_difference_in_changes_between_members_as_percent_of_their_mean_size": 45.3}, "r²SCAN against HSE06": {"on_each_member's_sign": {"agree": 2, "disagree": 0, "too_close_to_tell": 2}, "on_each_pair's_order": {"agree": 6, "disagree": 0}, "mean_difference": -0.01, "mean_absolute_difference_as_percent_of_the_mean_size": 51.6, "mean_absolute_difference_in_changes_between_members_as_percent_of_their_mean_size": 48.0}, "PBEsol against HSE06": {"on_each_member's_sign": {"agree": 2, "disagree": 0, "too_close_to_tell": 2}, "on_each_pair's_order": {"agree": 6, "disagree": 0}, "mean_difference": -0.005, "mean_absolute_difference_as_percent_of_the_mean_size": 58.1, "mean_absolute_difference_in_changes_between_members_as_percent_of_their_mean_size": 56.0}}}]}